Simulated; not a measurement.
{"formula": "Cs2USBr5", "space_group": "I4mm", "property": "orbital make-up of the electronic states", "method": {"name": "r²SCAN+U (U = 1 eV on uranium), with Löwdin's projections of the states", "program": "dft", "known_error": "We haven't tested it with a U on an f shell, and without a U another choice of orbitals often changes a share by 10 to 60% of itself, and typically moves a centre by 0.1 eV, or by 0.3 for an early metal's d and 0.7 for a metal's p."}, "notes": ["The DFT code projects the states on free atoms' orbitals, made orthogonal by Löwdin's method, and our own script averages over energy, so counts and shares are approximate.", "A shell's centre is the mean energy of the middle 80% of its filled states, over all its element's atoms, and its marks are the means around their 10% and 90% points. Its count includes its share of the bonds, so a formally empty shell has one too.", "Energies are from the valence-band top, and states are counted down to −12 eV, or −17 for Cs 5p, U 6d, S 3p and Br 4p. A shell may have gaps between its marks, so its centre is a mean and needn't be a level. Weight in a distant band can pull a mark far out, and the centre too.", "The U lowers the filled states of the shell that it acts on and raises the empty ones, so these figures depend on its size.", "In reality the 5f states of U are much changed by spin–orbit coupling and by correlation, which are left out, so their figures are only a rough guide.", "The shares of the highest filled and the lowest empty state are means over any states that are degenerate with them. Those within 0.3 eV can differ, since a flatter band nearby can outweigh that state.", "The rest of the states lies in shells that aren't named, such as most elements' outer s, or in no orbital, as between the atoms. Most metals' empty p shells aren't projected on, so their neighbours' counts and shares take in part of that weight.", "The empty d shell of Cs isn't projected on, so the other atoms' shares take in part of that weight.", "The d shell of U is wide enough to take in part of the neighbours' states, so its weight in the filled states can be too high.", "These states are calculated without spin–orbit coupling, which would split Br 4p and Cs 5p.", "The remaining notes are on the crystal's structure and ground state.", "The ground state's moments on uranium are the spins alone, without the orbital moments that spin–orbit coupling brings. The real moments on uranium, and their order, may be quite different, or they may vanish.", "In our tests on UO₂, CeO₂ and CeF₃, the gap in r²SCAN+U was about 1 to 3 eV too narrow (against the measured gaps in Chen and Kaltsoyannis, J. Phys. Chem. C 126, 11426, 2022; Lukens et al., Chemical Science, 2023; and Itoh et al., Journal of Luminescence, 2009).", "With spin–orbit coupling a gap in r²SCAN+U is usually too narrow, so it needn't be nearer the real one than the gap without.", "r²SCAN+U can choose the wrong magnetic order, or give one to a crystal that really has none."], "caution": "The crystal's structure or ground state is in some doubt; see the notes after the results.", "structure": {"cell": {"a": 7.82, "c": 11.105}, "sites": [["Cs", "4b", 0, 0.5, 0], ["U", "2a", 0, 0, 0.2391], ["S", "2a", 0, 0, 0.0244], ["Br", "2a", 0, 0, 0.4885], ["Br", "8c", 0.2499, 0.2499, 0.2504]], "relaxed_in": "r²SCAN+U (U = 1 eV on uranium)", "starting_structure": "a calculated one from the Alexandria database"}, "values": {"filled_shells": {"Cs 5p": {"electrons_per_atom": 6.0, "centre_eV": -7.01, "lower_mark_eV": -7.1, "upper_mark_eV": -7.0}, "U 6d": {"electrons_per_atom": 2.6, "centre_eV": null, "lower_mark_eV": null, "upper_mark_eV": -1.0}, "U 5f": {"electrons_per_atom": 2.7, "centre_eV": -0.69, "lower_mark_eV": -1.6, "upper_mark_eV": -0.2}, "S 3p": {"electrons_per_atom": 4.4, "centre_eV": -0.42, "lower_mark_eV": -1.8, "upper_mark_eV": -0.1}, "Br 4p": {"electrons_per_atom": 5.3, "centre_eV": -1.73, "lower_mark_eV": -2.7, "upper_mark_eV": -0.9}}, "shares_within_0.3_eV_of_the_valence_band_top_percent": {"S 3p": 59, "Br 4p": 26, "U 5f": 9, "U 6d": 4, "the rest": 2}, "shares_within_0.3_eV_of_the_conduction_band_bottom_percent": {"U 5f": 79, "Br 4p": 16, "S 3p": 2, "U 6d": 1, "the rest": 2}, "shares_of_the_highest_filled_state_percent": {"S 3p": 55, "Br 4p": 33, "U 5f": 8, "U 6d": 4, "the rest": 1}, "shares_of_the_lowest_empty_state_percent": {"U 5f": 82, "Br 4p": 13, "S 3p": 2, "U 6d": 1, "the rest": 2}}, "ground_state": {"method": "r²SCAN+U", "program": "dft", "energy_above_hull_meV_per_atom": 65, "magnetic_order": "antiferromagnetic"}, "notes_on_the_results": {"notes": ["Part of U 6d lies far down, among the s bands, which pull its lower mark down to −13.6 eV, and can pull its centre too, which comes out at −3.85 eV, so neither is given as a value.", "The highest energy at which Cs 5p holds most of the states is −6.89 eV, and the next band begins 3.65 eV above that.", "The remaining notes are on the crystal's structure and ground state.", "The spins lie 7.8 Å or more apart and hardly couple, so they would be paramagnetic at all but the lowest temperatures.", "The electrons with a U may settle in several states, and this is the lowest that a search found in this cell."]}, "run_times": {"this_property": ["r²SCAN+U single point with density of states (18 atoms, 48 k-points, 245-point k-mesh for the density of states, spin-polarised): 2.3 min on 16 vCPUs (Intel Xeon)."]}}